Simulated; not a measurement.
{"formula": "C9H11N3O2S", "space_group": "Cc", "property": "Bader charges", "method": {"name": "r²SCAN+rVV10, with Bader's analysis of the density", "program": "our DFT code", "known_error": "In our tests on over 100 crystals, our DFT code's and VASP's mean charges of an element differed by 0.01 e in the median, and by about 0.3 e at most, in perchlorates, where our DFT code's match a calculation with all the electrons."}, "notes": ["Sites are numbered by element in the order of the structure's list, and are given only where an element's atoms differ by 0.05 e or more.", "A Bader charge is not an oxidation state: in a salt it's usually smaller, and in an alloy it also counts how the atoms share the space.", "Our own script averages the atoms' charges, and gives any maximum of the density on a bond between two like atoms of a non-metal or metalloid to those atoms.", "The remaining notes are on the crystal's structure and ground state.", "In a crystal of molecules, the gap in r²SCAN+rVV10 was typically 35 to 45% narrower than by G₀W₀ in our tests."], "structure": {"cell": {"a": 17.499, "b": 4.653, "c": 12.188, "beta": 106.96}, "sites": [["C", "4a", 0, 0.0094, 0], ["C", "4a", 0.0726, 0.2858, 0.3969], ["C", "4a", 0.2079, 0.4134, 0.246], ["C", "4a", 0.2365, 0.3608, 0.1521], ["C", "4a", 0.2439, 0.38, 0.8248], ["C", "4a", 0.3003, 0.4821, 0.637], ["C", "4a", 0.3091, 0.2187, 0.8132], ["C", "4a", 0.3355, 0.2709, 0.716], ["C", "4a", 0.348, 0.02, 0.9016], ["H", "4a", 0.056, 0.3641, 0.3089], ["H", "4a", 0.0701, 0.4597, 0.4555], ["H", "4a", 0.1339, 0.2042, 0.4199], ["H", "4a", 0.1575, 0.2898, 0.2539], ["H", "4a", 0.1611, 0.056, 0.0976], ["H", "4a", 0.2217, 0.3367, 0.8976], ["H", "4a", 0.3226, 0.4773, 0.0644], ["H", "4a", 0.3268, -0.0122, 0.4775], ["H", "4a", 0.4151, -0.0204, 0.7617], ["H", "4a", 0.435, 0.2236, 0.5697], ["H", "4a", 0.4876, 0.4601, 0.3298], ["O", "4a", 0.2031, 0.1576, 0.0738], ["O", "4a", 0.396, 0.1164, 0.6974], ["N", "4a", 0.0166, 0.0624, 0.4036], ["N", "4a", 0.4077, 0.139, 0.3961], ["N", "4a", 0.4432, 0.2904, 0.4941], ["S", "4a", 0.047, 0.1398, 0.6293]], "relaxed_in": "r²SCAN+rVV10", "starting_structure": "a measured one from the Crystallography Open Database"}, "values": {"mean_charges_e": {"C": 0.32, "H": 0.24, "O": -1.21, "N": -1.01, "S": -0.12}, "charges_of_unlike_sites_e": {"C1": 0.86, "C2": 0.34, "C3": 0.0, "C4": 0.55, "C5": -0.04, "C6": 0.01, "C7": 0.02, "C8": 0.55, "C9": 0.63, "H1": 0.05, "H2": 0.07, "H3": 0.04, "H4": 0.07, "H5": 0.6, "H6": 0.08, "H7": 0.07, "H8": 0.08, "H9": 0.63, "H10": 0.5, "H11": 0.46, "N1": -1.29, "N2": -0.85, "N3": -0.9}, "mean_basin_volumes_Å3": {"C": 9.2, "H": 4.8, "O": 15.9, "N": 12.4, "S": 31.7}}, "ground_state": {"method": "r²SCAN+rVV10", "program": "our DFT code", "energy_above_hull_meV_per_atom": 220, "magnetic_order": "none"}, "run_times": {"this_property": ["Our DFT code, r²SCAN+rVV10 single point with Bader charges (52 atoms, 96 k-points): 72 s on 16 vCPUs (Intel Xeon)."]}}